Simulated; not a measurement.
{"material": "amorphous SiO₂/largely crystalline HfO₂ with an oxide layer of B, at 10.9×10¹⁴ cations/cm²", "family": "thinner and thicker dipole layers between amorphous silica and largely crystalline hafnia", "design": {"dopant": "B", "codopant": null, "share": 50, "cations": 12}, "added_cations_1e14_per_cm2": {"B": 10.88}, "method": "Learned potentials made this structure. NEP89 quenched the two films, and PET-MAD relaxed them, and then, with every mass set to 25 u, melted the middle of the stack at 5000 K, held it at 3200 K for 4.5 ps, cooled it to 1400 K in 9 ps and then to 100 K, and relaxed it. r²SCAN at 500 eV (PAW, Γ point, dipole correction) then relaxed it for up to 12 steps, towards 0.12 eV/Å. Atoms tagged 0 stayed where the potentials put them, and those tagged 2 moved as one body. The undoped stacks' and crystalline oxides' values were calculated beforehand in the DFT code, with the same PAW files. A threshold shift is the vacuum step of a blank, which is the same stack with a layer of HfO₂, less this stack's. The blank's layer has as many cations as this one. What HSE06 adds to the blank is taken from a blank with eight. No cell was tested for whether bonds still join the silica to the hafnia.", "check_against_measurements": "At this dose the method failed its check. With La, Al and Y, mean shifts from the blank were 0.37 V off, where predicting no shift gives 0.29, though the three came out in the measured order. From the stack with no layer, which wasn't the check's zero, they were 0.20 V off. The measured values were interpolated or scaled from other doses, and the other elements and quantities are unchecked at this one. No measured shift was compared for B.", "limits": "There is no silicon channel, gate metal or fixed charge, and the layer was put at the interface by hand. The potentials have no explicit long-range electrostatics. PET-MAD's energies favour large dipoles more than r²SCAN's do, so it probably exaggerates differences between layers. The slab's free faces can set its gap. The melt's height is fixed by an assumed volume for each oxide, which the added thickness mostly repeats.", "note": "This is one small glass. Its step scatters from glass to glass by 0.6 to 1.2 V, depending on the layer, so only the mean of many is a prediction. A state's shares are as the DFT code divides it among the atoms, and another division would give other shares.", "zero_of_the_shifts": "The blank only adds HfO₂ to HfO₂, which should shift nothing, yet its vacuum step lies 0.41 ± 0.05 V from that of the stack with no layer, for an unknown cause. So the zero of these shifts is unsure by about that much, and those from the blank were mostly more negative than the measured ones. This layer's mean shift is negative from the blank and positive from the stack with no layer, so the calculation doesn't show which way it moves a threshold.", "threshold_shift_of_all_cells_V": {"mean": -0.184, "standard_error": 0.105, "cells": 127, "mean_from_the_stack_with_no_layer": 0.22}, "r2SCAN": {"vacuum_step_hafnia_less_silica_eV": -1.415, "slab_gap_eV": 3.982, "highest_filled_state_shares": {"Si": 0.0, "O": 0.96, "Hf": 0.04, "B": 0.0}, "lowest_empty_state_shares": {"Si": 0.0, "O": 0.42, "Hf": 0.58, "B": 0.0}, "threshold_shift_V": 0.37, "largest_force_left_eV_per_angstrom": 0.378, "dopants": {"B": {"effective_coordination_number": 2.95, "oxygen_bond_angstrom": 1.369, "share_of_its_oxygens_on_Si": 0.28, "share_of_its_oxygens_on_Hf": 0.52}}, "Si_O_Si_bridges": 42, "oxygens_on_one_Si": 12, "O_O_bonds": 0}, "structure_from_the_learned_potentials": {"cell_angstrom": [10.5, 10.5, 30.0], "elements": "Si O O Si Si Si Si O O Si Si O Si O O O O O O Si O O Si O O O O Si O Si O Si O O O O O O Si O O O Si O Si O Si Si O Si O Si Si O O Si O O O O O O O Si O Si O O O O O O O O O Hf Hf Hf O O O Hf O Hf O Hf O Hf Hf Hf O O O Hf O O Hf Hf O O Hf Hf O O O Hf O O Hf O O Hf O O O O O Hf Hf O O Hf O O Hf O O Hf Hf O O O O O O O O O O O Hf O O O O B O B O B O O B B O O B O B O O O O B B B O O O O O B O B", "tags": "000110000011010101110110011001011111011101001111100011011110010010101010121212222212222122112112112121211122111211212122112212222111211211211122111111111111111111111111111111", "positions_angstrom": [[0.76, 0.581, 6.058], [4.452, 4.374, 8.224], [8.65, 3.185, 6.947], [3.314, 5.345, 14.815], [9.432, 4.317, 10.76], [4.683, 7.5, 6.757], [5.706, 1.906, 6.15], [0.191, 9.733, 6.765], [2.17, 0.05, 5.405], [8.631, 1.666, 6.358], [6.492, 6.645, 10.802], [6.3, 5.155, 11.428], [9.533, 9.768, 7.907], [9.361, 4.442, 15.358], [4.379, 6.017, 6.145], [0.512, 4.043, 11.19], [1.183, 1.844, 6.983], [1.516, 0.466, 11.158], [7.335, 7.533, 11.877], [6.789, 3.729, 12.078], [5.341, 3.475, 5.886], [5.416, 2.822, 12.18], [8.541, 6.771, 12.647], [3.704, 10.429, 7.66], [3.813, 7.754, 8.113], [5.074, 10.334, 16.272], [1.482, 6.172, 9.684], [9.352, 4.511, 7.551], [2.787, 3.875, 6.247], [1.784, 5.032, 10.876], [4.206, 8.718, 5.767], [7.86, 4.721, 14.764], [10.24, 10.111, 9.305], [9.106, 5.695, 11.565], [9.582, 10.461, 11.857], [6.572, 0.173, 14.04], [7.197, 1.58, 5.608], [4.339, 1.411, 14.208], [3.571, 3.445, 9.316], [5.091, 7.342, 10.479], [8.646, 0.603, 7.6], [3.813, 4.062, 13.923], [1.56, 3.396, 7.195], [2.054, 3.38, 8.74], [4.251, 8.381, 9.579], [3.763, 6.793, 14.162], [1.714, 7.41, 10.772], [4.071, 2.637, 13.151], [2.872, 8.476, 10.39], [7.62, 7.162, 7.906], [9.89, 1.242, 5.365], [4.726, 0.668, 8.691], [5.07, 0.029, 14.605], [0.443, 1.616, 12.95], [8.622, 8.436, 7.903], [0.24, 9.991, 10.825], [7.271, 6.663, 9.39], [4.08, 1.906, 9.594], [7.947, 6.164, 14.024], [9.582, 4.357, 9.147], [0.354, 4.46, 6.916], [0.484, 8.404, 10.983], [4.675, 0.869, 5.431], [4.265, 4.461, 6.6], [8.156, 3.334, 11.184], [3.661, 10.243, 6.035], [3.234, 4.281, 10.683], [8.454, 5.859, 7.322], [1.964, 6.282, 11.969], [5.608, 1.663, 7.767], [7.34, 3.735, 13.602], [6.298, 7.531, 7.019], [2.927, 7.365, 18.996], [6.651, 1.566, 24.633], [7.937, 3.002, 18.856], [5.212, 1.565, 23.107], [6.5, 3.616, 17.654], [10.468, 5.06, 23.103], [6.325, 10.314, 22.82], [9.095, 5.059, 24.571], [3.799, 6.82, 22.628], [10.463, 1.564, 23.104], [3.842, 5.243, 16.362], [5.21, 8.566, 23.113], [3.797, 10.318, 22.625], [7.798, 10.313, 24.205], [9.057, 3.304, 22.62], [6.739, 6.471, 20.416], [7.801, 6.812, 24.205], [7.801, 3.309, 24.203], [8.395, 9.489, 14.957], [6.072, 5.749, 18.657], [3.839, 8.57, 24.585], [3.387, 9.123, 17.865], [0.516, 5.158, 20.938], [9.051, 6.814, 22.621], [5.846, 10.31, 20.167], [9.346, 0.725, 19.143], [1.399, 8.565, 24.632], [6.889, 4.664, 16.038], [2.548, 6.814, 24.21], [0.85, 3.485, 19.8], [6.334, 3.313, 22.812], [9.916, 2.282, 20.649], [0.87, 4.138, 17.652], [4.082, 3.344, 20.443], [1.084, 3.312, 22.812], [6.656, 5.061, 24.633], [8.823, 8.446, 16.535], [7.762, 0.788, 20.356], [2.343, 2.427, 20.286], [2.55, 3.312, 24.206], [2.726, 2.125, 12.384], [2.15, 8.52, 16.275], [1.077, 6.814, 22.819], [5.909, 8.41, 20.887], [1.075, 10.315, 22.819], [7.883, 2.896, 20.873], [2.546, 10.316, 24.209], [9.091, 8.564, 24.575], [8.413, 7.298, 19.63], [0.216, 5.523, 16.19], [3.841, 1.565, 24.581], [3.806, 3.311, 22.624], [4.112, 5.79, 18.214], [6.326, 6.815, 22.822], [1.404, 5.062, 24.632], [10.462, 8.565, 23.105], [5.217, 5.062, 23.108], [1.512, 2.234, 16.266], [0.279, 7.58, 19.666], [4.058, 10.04, 19.451], [9.047, 10.315, 22.618], [7.738, 4.842, 20.879], [5.415, 1.814, 20.912], [6.651, 8.564, 24.635], [0.053, 9.984, 20.05], [8.79, 1.003, 13.789], [1.398, 1.568, 24.634], [6.391, 10.46, 18.239], [1.992, 6.602, 20.716], [6.243, 1.851, 16.794], [3.844, 5.063, 24.577], [9.091, 1.559, 24.578], [1.649, 8.587, 21.125], [9.789, 0.866, 12.873], [4.768, 7.679, 17.31], [1.702, 9.258, 15.242], [1.69, 0.137, 15.227], [7.92, 0.039, 14.244], [1.696, 5.354, 14.965], [2.465, 0.389, 17.46], [0.846, 2.768, 17.291], [1.914, 0.883, 16.351], [1.108, 8.733, 14.091], [7.105, 7.734, 17.013], [5.88, 7.694, 16.479], [4.692, 3.62, 18.533], [5.93, 0.583, 17.135], [10.17, 7.345, 15.351], [5.096, 9.827, 9.557], [9.766, 6.732, 17.723], [0.177, 2.063, 18.251], [0.04, 7.92, 14.125], [1.574, 1.407, 12.175], [4.546, 7.866, 14.444], [5.078, 5.09, 21.036], [2.753, 4.95, 19.682], [5.726, 7.684, 15.13], [9.256, 9.938, 17.667], [9.758, 7.726, 13.054], [0.658, 8.831, 20.249], [4.265, 9.182, 14.075], [9.579, 7.153, 19.025]]}, "structure_after_r2SCAN": {"cell_angstrom": [10.5, 10.5, 30.0], "elements": "Si O O Si Si Si Si O O Si Si O Si O O O O O O Si O O Si O O O O Si O Si O Si O O O O O O Si O O O Si O Si O Si Si O Si O Si Si O O Si O O O O O O O Si O Si O O O O O O O O O Hf Hf Hf O O O Hf O Hf O Hf O Hf Hf Hf O O O Hf O O Hf Hf O O Hf Hf O O O Hf O O Hf O O Hf O O O O O Hf Hf O O Hf O O Hf O O Hf Hf O O O O O O O O O O O Hf O O O O B O B O B O O B B O O B O B O O O O B B B O O O O O B O B", "tags": "000110000011010101110110011001011111011101001111100011011110010010101010121212222212222122112112112121211122111211212122112212222111211211211122111111111111111111111111111111", "positions_angstrom": [[0.76, 0.581, 6.058], [4.452, 4.374, 8.224], [8.65, 3.185, 6.947], [3.614, 5.297, 14.742], [9.501, 4.301, 10.751], [4.683, 7.5, 6.757], [5.706, 1.906, 6.15], [0.191, 9.733, 6.765], [2.17, 0.05, 5.405], [8.631, 1.666, 6.358], [6.572, 6.656, 10.822], [6.381, 5.151, 11.414], [9.533, 9.768, 7.907], [9.645, 4.339, 15.07], [4.379, 6.017, 6.145], [0.578, 4.032, 11.172], [1.183, 1.844, 6.983], [1.643, 0.461, 11.088], [7.447, 7.523, 11.9], [6.886, 3.722, 12.042], [5.341, 3.475, 5.886], [5.576, 2.744, 12.115], [8.706, 6.79, 12.622], [3.704, 10.429, 7.66], [3.813, 7.754, 8.113], [5.438, 10.307, 16.282], [1.55, 6.162, 9.654], [9.352, 4.511, 7.551], [2.787, 3.875, 6.247], [1.834, 5.038, 10.864], [4.206, 8.718, 5.767], [8.1, 4.705, 14.684], [10.241, 10.181, 9.29], [9.177, 5.684, 11.535], [9.743, 10.478, 11.879], [6.817, 0.224, 14.009], [7.197, 1.58, 5.608], [4.552, 1.344, 14.202], [3.576, 3.441, 9.309], [5.173, 7.357, 10.488], [8.646, 0.603, 7.6], [4.08, 3.986, 13.888], [1.56, 3.396, 7.195], [2.054, 3.38, 8.74], [4.306, 8.371, 9.577], [4.099, 6.709, 14.044], [1.765, 7.411, 10.731], [4.272, 2.548, 13.129], [2.947, 8.462, 10.413], [7.62, 7.162, 7.906], [9.89, 1.242, 5.365], [4.726, 0.668, 8.691], [5.34, -0.004, 14.602], [0.671, 1.595, 12.949], [8.622, 8.436, 7.903], [0.334, 10.02, 10.77], [7.326, 6.678, 9.401], [4.071, 1.9, 9.587], [8.179, 6.196, 14.037], [9.582, 4.357, 9.147], [0.354, 4.46, 6.916], [0.538, 8.42, 10.851], [4.675, 0.869, 5.431], [4.265, 4.461, 6.6], [8.251, 3.307, 11.183], [3.661, 10.243, 6.035], [3.274, 4.277, 10.681], [8.454, 5.859, 7.322], [1.987, 6.297, 11.947], [5.608, 1.663, 7.767], [7.41, 3.783, 13.572], [6.298, 7.531, 7.019], [3.1, 7.383, 18.954], [7.001, 1.46, 24.543], [8.165, 2.798, 18.735], [5.563, 1.459, 23.017], [6.752, 3.628, 17.614], [10.818, 4.955, 23.013], [6.675, 10.208, 22.73], [9.446, 4.953, 24.481], [4.149, 6.715, 22.538], [10.813, 1.459, 23.014], [4.126, 5.214, 16.3], [5.56, 8.46, 23.023], [4.147, 10.212, 22.535], [8.148, 10.208, 24.115], [9.407, 3.199, 22.53], [6.986, 6.377, 20.342], [8.151, 6.707, 24.115], [8.151, 3.204, 24.113], [8.569, 9.283, 14.641], [6.306, 5.695, 18.565], [4.189, 8.464, 24.495], [3.555, 9.05, 17.778], [0.682, 5.061, 20.786], [9.401, 6.709, 22.531], [6.187, 10.273, 20.102], [9.242, 0.733, 18.751], [1.749, 8.46, 24.542], [7.268, 4.673, 16.047], [2.898, 6.709, 24.12], [1.056, 3.37, 19.619], [6.684, 3.207, 22.722], [10.153, 2.209, 20.452], [1.102, 4.037, 17.458], [4.324, 3.256, 20.361], [1.434, 3.207, 22.722], [7.006, 4.955, 24.543], [9.052, 8.385, 16.283], [7.999, 0.749, 20.4], [2.568, 2.369, 20.139], [2.9, 3.207, 24.116], [2.938, 2.043, 12.352], [2.663, 8.419, 15.992], [1.427, 6.709, 22.729], [6.172, 8.346, 20.789], [1.425, 10.21, 22.729], [8.216, 2.819, 20.818], [2.896, 10.21, 24.119], [9.441, 8.459, 24.486], [8.613, 7.149, 19.459], [0.45, 5.41, 15.986], [4.191, 1.46, 24.491], [4.156, 3.206, 22.534], [4.339, 5.76, 18.163], [6.676, 6.71, 22.732], [1.754, 4.956, 24.542], [10.812, 8.46, 23.015], [5.567, 4.956, 23.018], [1.712, 2.091, 16.125], [0.424, 7.498, 19.18], [4.556, 10.116, 19.07], [9.397, 10.21, 22.528], [8.039, 4.75, 20.726], [5.602, 1.698, 20.837], [7.001, 8.458, 24.545], [-0.175, 9.845, 19.712], [9.06, 0.98, 13.869], [1.748, 1.462, 24.544], [7.01, 10.643, 18.163], [2.016, 6.56, 20.532], [6.459, 1.91, 16.676], [4.195, 4.958, 24.487], [9.441, 1.454, 24.488], [1.285, 8.459, 20.998], [10.011, 0.862, 12.9], [5.003, 7.634, 17.336], [2.103, 9.146, 15.009], [1.982, 0.025, 15.055], [8.15, -0.018, 14.154], [1.998, 5.294, 14.856], [2.444, 0.189, 17.38], [1.022, 2.659, 17.116], [2.058, 0.73, 16.218], [1.465, 8.619, 13.874], [7.329, 7.914, 17.036], [6.116, 7.711, 16.512], [4.93, 3.588, 18.471], [6.305, 0.626, 17.073], [10.544, 7.303, 15.223], [5.132, 9.823, 9.532], [9.774, 6.46, 17.442], [0.295, 2.003, 18.062], [0.371, 7.845, 13.971], [1.766, 1.364, 12.138], [4.832, 7.799, 14.419], [5.397, 4.968, 20.945], [2.981, 4.945, 19.624], [5.96, 7.595, 15.171], [9.525, 9.968, 17.225], [10.005, 7.661, 12.957], [0.451, 8.724, 19.952], [4.59, 9.127, 14.054], [9.689, 6.967, 18.714]]}, "run_times": ["melt and quench of 2 cells with the learned potential PET-MAD, 64 runs (174 atoms): 2,327 to 4,877 s each on 4 vCPUs (AMD EPYC, Intel Xeon).", "r²SCAN relaxation, 128 runs (174 atoms): 106 to 581 s each on 16 vCPUs (AMD EPYC, Intel Xeon).", "HSE06 single point, 4 runs (174 atoms): 406 to 969 s each on 16 vCPUs (AMD EPYC, Intel Xeon)."]}